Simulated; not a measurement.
{"defect": "a vacancy of O", "passivant": "2 H", "place": "1.1 Å into the amorphous Al₂O₃ from interface 2, the N face, (000-1), of Al₀.₂₅Ga₀.₇₅N under Al₂O₃", "stack": "Al₂O₃ on Al₀.₂₅Ga₀.₇₅N(0001)", "series": ["the passivants of one O vacancy (at O187, a vacancy of O) in a stack of Al₂O₃ on Al₀.₂₅Ga₀.₇₅N(0001), by the passivant", "2 H, at the vacancy that O187 leaves in a stack of Al₂O₃ on Al₀.₂₅Ga₀.₇₅N(0001), and in stacks of the same bonding, by the channel's share of Al"], "model": "The clean cell has 285 atoms and is 11.5 × 11.5 Å in the plane. It repeats 13 Å of Al₀.₂₅Ga₀.₇₅N and 11 Å of amorphous Al₂O₃, with no vacuum. The cell is a periodic stack of 13 Å of Al₀.₂₅Ga₀.₇₅N(0001), at GaN's r²SCAN lattice in the plane, and 11 Å of amorphous Al₂O₃, of about 3.2 g/cm³. The alloy's Al atoms lie at random, while its band edges are those of an ordered crystal. The channel's two faces have 12 N–Al, 10 Ga–O, 4 Al–O, 3 N–H and 1 Ga–H bonds. The film has just enough oxygen to close every shell. The learned potentials NEP89 and PET-MAD melted the film and cooled it over about 110 ps, with restraints that kept the faces' chosen bonds, the layers and a small dipole, and hindered its crystallising. It was chosen from several such quenches for a clean gap and a weak field in the channel, in r²SCAN, as Al₂O₃ on GaN(0001), whose elements were then changed. r²SCAN made and undid 24 defects in it, to let it settle, and relaxed its atoms and its period. A real interface has many local structures, and this is only one model. The disorder of so small a cell leaves a built-in field of about 0.6 V/nm in the film, in HSE06, which shifts its levels with depth. The Al₂O₃ has partly ordered, following the crystal, with its O in five planes, so it is no true glass, though its band edges are taken as the glass's.", "method": "Plane-wave PAW DFT in our DFT code, with waves that fade out about a cutoff of 510 eV and end at 561, the one k-point (¼, ¼, ¼) and 0.01 eV of Gaussian smearing. The meta-GGA r²SCAN and the screened hybrid HSE06 each relaxed all the atoms, at a fixed lattice. The learned potential PET-MAD, which knows no charge, relaxed 106 starts of the bare defect and 58 with the passivant, and proposed their forms. Rough neutral single points, and then the relaxed states' orbitals, suggested which charges could be stable with the Fermi level between about -0.9 and 4.6 eV on HSE06's scale below. No charge past ±4 was tried, nor past ±2 in a cell that differs from the clean one only by an O atom or an added H. r²SCAN relaxed the likeliest forms, and any that were built by rule, with the charge +2, +1, 0, −1 or −2 when bare and +4, +3, +2, +1, 0 or −1 with the passivant. In each charge that the bare defect or the passivated one held, it also relaxed any new form among the lowest two that another learned potential found from those forms and 32 or more distortions. For the bare and the passivated defect that search had two rounds, whose starts and forms are counted together, repeats included. The second had more and other distortions, and handed up to twice as many forms to r²SCAN. HSE06 relaxed the lowest of them, and further starts. Each charge's lowest state was then solved again with a free spin and a search for lower electronic states. A charge counts only if it stays at the defect, and its periodic images are removed by this study's own solution of Komsa and Pasquarello's model for layered dielectrics. The single points are only of the charges that HSE06 holds. So small a cell can't show a shallow level. A layer's band edges are calculated apart, in the same functional on a k-mesh, and lined up by the potential at its inner atoms. They are the bulk material's, and lack a thin layer's confinement, though a monolayer's are those of the lone sheet. A crystal's have r²SCAN's shift from spin–orbit coupling, which nothing else has, and a glass's lie in the tails of its bands. No energy has vibrations or temperature.", "known_errors": "Against 10 measured activation energies of H₂'s reaction with dangling bonds and of the H's loss, with zero-point terms, HSE06 was 0.35 eV off on average (16% of their size). That missed our marks, but beat predicting no change between like cases. The others' mean misses were: HISS 0.36 eV (17%), r²SCAN 0.39 eV (18%). At the Si and Ge of a channel, its barriers counted from H₂ in the gas were on average 0.33 eV too low (21%), and its energies to free an H atom 0.48 eV too high (18%). Some of the measured barriers count from H₂ dissolved in the oxide, which could move that first error by 0.1 eV (6%) either way. Those are all in Si, SiGe, SiC or SiO₂, and no other material's, passivant's or step's energy was checked. r²SCAN's anharmonic X–H stretches were on average 2.6% from 12 measured ones, some of them on free surfaces. That failed our check, as it did no better between like cases than predicting no change. Against 10 measured levels of dangling bonds at Si and SiC under SiO₂, HSE06 was 0.58 eV off on average (28% of the gap). That failed our check, as it did no better between like cases than predicting no change. On Si its +1/0 levels were on average 0.31 eV too low (28%), and its 0/−1 levels 0.13 eV too high (12%). On SiC those of a C adatom over a second-layer C, which may not be the measured centre, were 2.01 eV too high (62%). On the hollow site, which was tried afterwards, its +1/0 level was 0.43 eV too low (13%), and its 0/−1 level 0.92 eV too high (28%). Against 46 measured levels of main-group defects in bulk crystals, placed in the middle of such stacks' channels, HSE06 gave a value for 43, and was 0.13 eV off on average (7% of the gap). That missed our marks, but beat predicting no change between like cases. Against 24 measured levels of transition metals placed likewise, HSE06 was 0.18 eV off on average (13% of the gap). That passed our check. Against 9 measured levels in insulators, which are less surely assigned, HSE06 gave a value for 7, and was 0.54 eV off on average (8% of the insulator's calculated gap), mostly too low. That missed our marks, but beat predicting no change between like cases. Against 36 measured valence offsets at insulators, HSE06 was 0.73 eV off on average (36% of their size), mostly too low. That missed our marks, but beat predicting no change between like cases. HSE06's isotropic hyperfine couplings were a median of 22% from 9 measured ones. That missed our marks, but beat predicting no change between like cases. This stack's HSE06 barrier for holes from Al₀.₂₅Ga₀.₇₅N into amorphous Al₂O₃, at its (0001) face, is 0.77 eV (77%) under the median of 2 laboratories' measurements. This stack's HSE06 barrier for electrons from Al₀.₂₅Ga₀.₇₅N into amorphous Al₂O₃, at its (0001) face, is 0.64 eV (30%) under one laboratory's measurement. A 4×4 k-mesh moved r²SCAN's formation energies of seven defects by up to 0.03 eV (about 1%) in a stack on Si that is 12 Å wide, and a Si vacancy's by 0.18 eV (about 5%) in one of 11 Å. The search for forms had one round unless the method says two, and it can miss a lower one, above all in a glass. After one round, a harder search put some charge over 0.1 eV lower in r²SCAN in 18 of 70 random defects, by 0.55 eV on average (19% of those formation energies) and up to 1.3. After two, a third round did so in 8 of 50 others, by 0.47 eV on average (23% of those formation energies) and up to 1.0. A state with fewer than two unpaired electrons had our DFT code's light search for lower electronic states, and its standard one lowered none of 180 such states. In 139 defects, VASP's r²SCAN levels on the same structures differed by 0.02 eV on average (0.8% of the first layer's HSE06 gap). In 73 cases drawn at random, a wider search from another seed found a passivated form over 0.1 eV lower in r²SCAN for 21, by up to 3.44 eV (74% of its binding energy). In 69 cases, VASP's r²SCAN binding energy on the same structures differed by 0.03 eV on average (0.5%).", "notes": ["In HSE06's charge +4 the passivant has left the vacancy's neighbours, and bonds only to N11 and O185. The stack's own N11 lies within 1.2 Å of the vacant site, so that charge's energies and levels aren't those of an open vacancy.", "In HSE06's charge +3 the passivant has left the vacancy's neighbours, and bonds only to N11 and O185. The stack's own N11 lies within 1.2 Å of the vacant site, so that charge's energies and levels aren't those of an open vacancy.", "In HSE06's charge +2 the passivant has left the vacancy's neighbours, and bonds only to N11 and O185. The stack's own N11 lies within 1.2 Å of the vacant site, so that charge's energies and levels aren't those of an open vacancy.", "The lone interstitial: In HSE06's charge +1 it brings the new bonds Al173–O243 and O263–H286. In HSE06's charge −1 it brings the new bonds Al173–O243, Al192–O263 and Al252–H286.", "Bare: In r²SCAN charge +2 lies 3.82 eV lower, by its relaxation alone, once the defect has moved to a site nearby, which isn't counted here.", "Bare: In HSE06's charge +1, 0, −1 and −2 a neighbouring N has moved into the vacant site and left its own, which makes another defect. So a level between such a charge and another joins two different defects.", "Bare: No vacancy was annealed. An ionic glass can close up around an ionised one, so charge +2 may reach lower forms, which would raise its levels. In two bulk cells of amorphous IGZO, anneals gained 0.5 to 0.9 eV, though much of that may have been the glass's own ageing.", "Bare: The defect may have further levels in its own layer's wider gap, since a charge whose orbital lies in the bands of Al₀.₂₅Ga₀.₇₅N can't be kept on it here.", "Bare: A level within about 1 eV of an edge of amorphous Al₂O₃ may be that of a carrier which the glass traps by itself, beside the defect.", "Bare: At a level outside the gap of Al₀.₂₅Ga₀.₇₅N, one of the two charges would in time give its carrier to those bands. It stays at the defect here, since this thin cell's gap is wider or its own atoms hold it.", "With the passivant: In r²SCAN charge +4 lies 2.54 eV lower, by its relaxation alone, once the defect has moved to a site nearby, which isn't counted here.", "With the passivant: In HSE06's charge +4, +3 and +2 a neighbouring N has moved into the vacant site and left its own, which makes another defect. So a level between such a charge and another joins two different defects.", "With the passivant: In charge +1 the atoms ended in different forms in HSE06 and r²SCAN, so part of their difference is one of structure.", "With the passivant: The defect may have further levels in its own layer's wider gap, since a charge whose orbital lies in the bands of Al₀.₂₅Ga₀.₇₅N can't be kept on it here."], "conventions": "Edges, levels and orbitals count from each functional's own valence edge of Al₀.₂₅Ga₀.₇₅N, where that layer comes nearest to the bare defect, though a lone interstitial inside that layer counts from the edge at its own place. A built-in field makes that edge vary with depth, which moves any energy that changes the charge. A binding energy is what it takes to remove the passivant, and a reaction energy is negative where passivation gives energy off. An energy at an edge or at mid-gap has the Fermi level there in Al₀.₂₅Ga₀.₇₅N, and each defect in its lowest held charge. Atoms keep their numbers in the clean stack, added ones follow those, and z runs across the layers. Each near atom is at its periodic image nearest the defect, so a bond may cross the cell's edge. An IAO charge is an atom's charge in our DFT code's intrinsic atomic orbitals.", "band_edges_eV": {"HSE06": {"Al₀.₂₅Ga₀.₇₅N": {"valence": 0.0, "conduction": 3.71}, "amorphous Al₂O₃": {"valence": -0.94, "conduction": 4.5}}, "HISS": {"Al₀.₂₅Ga₀.₇₅N": {"valence": 0.0, "conduction": 4.6}, "amorphous Al₂O₃": {"valence": -1.17, "conduction": 5.33}}, "TASK": {"Al₀.₂₅Ga₀.₇₅N": {"valence": 0.0, "conduction": 3.67}, "amorphous Al₂O₃": {"valence": -0.75, "conduction": 5.37}}, "r²SCAN": {"Al₀.₂₅Ga₀.₇₅N": {"valence": 0.0, "conduction": 2.89}, "amorphous Al₂O₃": {"valence": -0.68, "conduction": 3.7}}, "G₀W₀ from HSE06, in the bulk crystal, on HSE06's scale, with no like correction to the defect's levels": {"known_error": "G₀W₀'s edges aren't shown to be better than the hybrids'. It has no vertex terms or vibrations, its gap of Si is 1.41 eV, or 26% over the 1.12 measured at room temperature, and a start from r²SCAN made seven crystals' gaps 6 to 15% narrower.", "Al₀.₂₅Ga₀.₇₅N": {"valence": -0.83, "conduction": 3.65}}}, "binding_energy_eV": {"against 2 free H atoms": {"with both in charge +2": {"HSE06": 6.21, "HISS": 6.34, "r²SCAN": 6.32}, "with both in charge +1": {"HSE06": 4.96, "HISS": 5.11, "r²SCAN": 4.76}, "with both in charge 0": {"HSE06": 4.72, "HISS": 4.86, "r²SCAN": 4.87}, "at the valence edge": {"HSE06": 8.3, "HISS": 9.28, "r²SCAN": 7.24}, "at mid-gap": {"HSE06": 5.95, "HISS": 5.99, "r²SCAN": 5.6}, "at the conduction edge": {"HSE06": 4.72, "HISS": 4.76, "r²SCAN": 4.87}}, "against 2 separate atoms of interstitial H, as found at one place 4.8 Å into the amorphous Al₂O₃": {"at mid-gap, where HSE06 gives that the charge +1": {"r²SCAN": -0.3}, "at the conduction edge, where HSE06 gives that the charge −1": {"HSE06": 0.51, "r²SCAN": 0.94}}}, "reaction_energy_at_mid-gap_eV": {"exchanging atoms with H₂ molecules": {"HSE06": -1.42, "HISS": -1.47}}, "effect on the gap of Al₀.₂₅Ga₀.₇₅N": {"bare, it has a deep level in the gap; with the passivant, it has a deep level in the gap, but in charge +4 and +2 the passivant has left the vacancy": ["HSE06", "HISS", "TASK", "r²SCAN"]}, "lowest_held_charges_as_the_Fermi_level_rises_through_that_gap": {"bare": {"HSE06": ["+2", "0"], "HISS": ["+2", "0", "−1"], "TASK": ["+2", "0", "−1"], "r²SCAN": ["+2", "0"]}, "passivated": {"HSE06": ["+4", "+2", "0"], "HISS": ["+4", "+2", "0"], "TASK": ["+4", "+2", "0"], "r²SCAN": ["+4", "+2", "0"]}}, "charge_transition_levels_eV": {"bare": {"+2/+1, which are never the lowest together in HSE06": {"HSE06": 1.93, "HISS": 2.3, "TASK": 1.03, "r²SCAN": 1.2}, "+2/0": {"HSE06": 1.72, "HISS": 2.12, "TASK": 1.0, "r²SCAN": 1.08}, "+1/0, which are never the lowest together in HSE06": {"HSE06": 1.52, "HISS": 1.94, "TASK": 0.97, "r²SCAN": 0.97}, "0/−1": {"HSE06": 3.99, "HISS": 4.5, "TASK": 3.61, "r²SCAN": 3.31}, "−1/−2": {"HSE06": 4.33, "HISS": 4.86, "TASK": 4.03, "r²SCAN": 3.72}}, "passivated": {"+4/+3, which are never the lowest together in HSE06": {"HSE06": 1.07, "HISS": 1.48, "TASK": 0.59, "r²SCAN": 0.47}, "+4/+2": {"HSE06": 1.04, "HISS": 1.47, "TASK": 0.53, "r²SCAN": 0.46}, "+3/+2, which are never the lowest together in HSE06": {"HSE06": 1.02, "HISS": 1.46, "TASK": 0.47, "r²SCAN": 0.45}, "+2/+1, which are never the lowest together in HSE06": {"HSE06": 3.19, "HISS": 3.54, "TASK": 2.79, "r²SCAN": 2.77}, "+2/0": {"HSE06": 2.47, "HISS": 2.86, "TASK": 1.8, "r²SCAN": 1.81}, "+1/0, which are never the lowest together in HSE06": {"HSE06": 1.76, "HISS": 2.19, "TASK": 0.8, "r²SCAN": 0.86}}}, "agreement_of_the_functionals": {"spread_of_the_binding_energy_at_mid-gap": "0.39 eV, or 7% of HSE06's binding energy", "all_give_the_reaction_with_the_elements_one_sign": true}, "bare_at_mid-gap_in_HSE06": [{"charge": "0", "net_spin_moment_mu_B": 0, "atoms": [{"atom": "Al208", "bonds_angstrom": {"O264": 1.782, "N11": 1.79, "N14": 1.851, "O269": 1.87}, "bond_angles_degrees": [101.1, 103.3, 106.1, 109.2, 110.8, 124.3], "iao_charge": 1.18, "iao_charge_in_the_clean_stack": 1.27}, {"atom": "Al183", "bonds_angstrom": {"N11": 1.821, "O216": 1.834, "O270": 1.884, "N12": 1.985, "O184": 2.011}, "iao_charge": 1.19, "iao_charge_in_the_clean_stack": 1.26}, {"atom": "Al251", "bonds_angstrom": {"N11": 1.772, "O250": 1.783, "O198": 1.821, "O285": 1.833}, "bond_angles_degrees": [97.2, 104.5, 110.8, 110.9, 114.9, 116.8], "iao_charge": 1.25, "iao_charge_in_the_clean_stack": 1.26}, {"atom": "N11", "bonds_angstrom": {"Al251": 1.772, "Al208": 1.79, "Al183": 1.821}, "bond_angles_degrees": [111.7, 117.9, 129.0], "iao_charge": -1.15, "iao_charge_in_the_clean_stack": -0.86}, {"atom": "Ga25", "bonds_angstrom": {"N7": 1.961, "N40": 1.976, "N10": 1.987}, "bond_angles_degrees": [105.7, 107.6, 111.8], "iao_charge": 0.65, "iao_charge_in_the_clean_stack": 0.83}, {"atom": "Ga26", "bonds_angstrom": {"N41": 1.951, "N12": 1.957, "N8": 1.987}, "bond_angles_degrees": [106.1, 106.3, 106.4], "iao_charge": 0.65, "iao_charge_in_the_clean_stack": 0.83}, {"atom": "Ga29", "bonds_angstrom": {"N14": 1.96, "N44": 1.962, "N13": 1.976}, "bond_angles_degrees": [102.9, 106.4, 109.0], "iao_charge": 0.67, "iao_charge_in_the_clean_stack": 0.84}], "distances_across_the_defect_angstrom": {"Al208–Al183": 2.99, "Al183–Al251": 3.08, "Al208–Al251": 3.21}, "new_bonds_angstrom": {"N11–Al183": 1.82, "N11–Al208": 1.79}, "broken_bonds_angstrom": {"N11–Ga25": 4.31, "N11–Ga26": 3.15, "N11–Ga29": 3.06}, "largest_move_of_a_host_atom_angstrom": {"within 5 Å": 2.5, "beyond": 0.13}, "localised_orbitals": [{"eV": 0.16, "spin": "both", "filling": 1.0, "share_on_the_near_atoms": 0.7, "largest_shares": {"N11": 0.34, "N14": 0.08, "N12": 0.07, "Ga29": 0.06}}, {"eV": 0.95, "spin": "both", "filling": 1.0, "share_on_the_near_atoms": 0.59, "largest_shares": {"N11": 0.3, "Ga25": 0.12, "Ga26": 0.11, "Ga29": 0.1}}], "included_correction_for_periodic_images_eV": 0.0}], "passivated_in_HSE06": [{"charge": "+4", "net_spin_moment_mu_B": 0, "atoms": [{"atom": "H286", "bonds_angstrom": {"N11": 1.018}, "iao_charge": 0.27}, {"atom": "H287", "bonds_angstrom": {"O185": 0.959}}, {"atom": "Al208", "bonds_angstrom": {"O264": 1.746, "O269": 1.802, "N14": 1.844, "N11": 1.917}, "bond_angles_degrees": [96.9, 102.1, 106.9, 107.0, 116.3, 124.2], "iao_charge": 1.25, "iao_charge_in_the_clean_stack": 1.27}, {"atom": "Al183", "bonds_angstrom": {"O216": 1.806, "O270": 1.824, "N11": 1.911, "O184": 1.957, "N12": 1.985}, "iao_charge": 1.23, "iao_charge_in_the_clean_stack": 1.26}, {"atom": "Al251", "bonds_angstrom": {"O250": 1.745, "O198": 1.789, "O285": 1.796, "N11": 1.873}, "bond_angles_degrees": [103.5, 104.0, 109.0, 110.1, 110.6, 119.1], "iao_charge": 1.3, "iao_charge_in_the_clean_stack": 1.26}, {"atom": "N11", "bonds_angstrom": {"H286": 1.018, "Al251": 1.873, "Al183": 1.911, "Al208": 1.917}, "bond_angles_degrees": [92.1, 97.2, 102.6, 109.9, 118.0, 127.1], "iao_charge": -0.96, "iao_charge_in_the_clean_stack": -0.86}, {"atom": "Ga25", "bonds_angstrom": {"N7": 1.857, "N10": 1.891, "N40": 1.895}, "bond_angles_degrees": [113.6, 119.5, 121.2], "iao_charge": 0.89, "iao_charge_in_the_clean_stack": 0.83}, {"atom": "Ga26", "bonds_angstrom": {"N41": 1.848, "N12": 1.868, "N8": 1.872}, "bond_angles_degrees": [117.4, 118.8, 119.6], "iao_charge": 0.88, "iao_charge_in_the_clean_stack": 0.83}], "distances_across_the_defect_angstrom": {"Al208–Al183": 3.13, "Al183–Al251": 3.24, "Al208–Al251": 3.39}, "new_bonds_angstrom": {"N11–Al183": 1.91, "N11–Al208": 1.92, "N11–H286": 1.02, "O185–H287": 0.96, "O217–Al262": 2.27}, "broken_bonds_angstrom": {"N11–Ga25": 4.65, "N11–Ga26": 3.42, "N11–Ga29": 3.36, "O185–Al255": 2.51}, "largest_move_of_a_host_atom_angstrom": {"within 5 Å": 2.43, "beyond": 0.18}, "localised_orbitals": [{"eV": 1.71, "spin": "both", "filling": 0.0, "share_on_the_near_atoms": 0.48, "largest_shares": {"H286": 0.14, "Ga25": 0.14, "Ga26": 0.14, "Ga29": 0.12}}], "included_correction_for_periodic_images_eV": 1.41}, {"charge": "+3", "net_spin_moment_mu_B": 1, "atoms": [{"atom": "H286", "bonds_angstrom": {"N11": 1.026}, "iao_charge": 0.27}, {"atom": "H287", "bonds_angstrom": {"O185": 0.96}}, {"atom": "Al208", "bonds_angstrom": {"O264": 1.752, "O269": 1.81, "N14": 1.838, "N11": 1.905}, "bond_angles_degrees": [98.3, 102.9, 106.5, 107.1, 115.9, 123.4], "iao_charge": 1.24, "iao_charge_in_the_clean_stack": 1.27}, {"atom": "Al183", "bonds_angstrom": {"O216": 1.81, "O270": 1.833, "N11": 1.903, "N12": 1.97, "O184": 1.985}, "iao_charge": 1.22, "iao_charge_in_the_clean_stack": 1.26}, {"atom": "Al251", "bonds_angstrom": {"O250": 1.752, "O198": 1.79, "O285": 1.798, "N11": 1.866}, "bond_angles_degrees": [101.9, 105.2, 108.2, 109.8, 110.9, 120.0], "iao_charge": 1.3, "iao_charge_in_the_clean_stack": 1.26}, {"atom": "N11", "bonds_angstrom": {"H286": 1.026, "Al251": 1.866, "Al183": 1.903, "Al208": 1.905}, "bond_angles_degrees": [92.8, 97.3, 97.7, 110.3, 118.5, 128.0], "iao_charge": -0.97, "iao_charge_in_the_clean_stack": -0.86}, {"atom": "Ga25", "bonds_angstrom": {"N7": 1.895, "N40": 1.92, "N10": 1.927}, "bond_angles_degrees": [111.0, 115.7, 117.3], "iao_charge": 0.78, "iao_charge_in_the_clean_stack": 0.83}, {"atom": "Ga26", "bonds_angstrom": {"N41": 1.877, "N12": 1.91, "N8": 1.914}, "bond_angles_degrees": [113.4, 114.0, 114.8], "iao_charge": 0.73, "iao_charge_in_the_clean_stack": 0.83}], "distances_across_the_defect_angstrom": {"Al208–Al183": 3.13, "Al183–Al251": 3.24, "Al208–Al251": 3.39}, "new_bonds_angstrom": {"N11–Al183": 1.9, "N11–Al208": 1.91, "N11–H286": 1.03, "O185–H287": 0.96, "O217–Al262": 2.27}, "broken_bonds_angstrom": {"N11–Ga25": 4.5, "N11–Ga26": 3.31, "N11–Ga29": 3.26, "O185–Al255": 2.49}, "largest_move_of_a_host_atom_angstrom": {"within 5 Å": 2.47, "beyond": 0.17}, "hirshfeld_spins": {"Ga26": 0.18, "Ga29": 0.16, "Ga25": 0.15, "N41": 0.04}, "hyperfine_couplings_MHz": [{"atom": "Ga26", "isotope": "Ga-69", "isotropic": 207.3, "principal_values": [165.8, 166.1, 289.9]}, {"atom": "Ga29", "isotope": "Ga-69", "isotropic": 145.9, "principal_values": [109.6, 110.2, 217.8]}, {"atom": "Ga25", "isotope": "Ga-69", "isotropic": 84.3, "principal_values": [54.9, 55.2, 142.9]}, {"atom": "H286", "isotope": "H-1", "isotropic": -11.2, "principal_values": [-21.0, -20.8, 8.1]}], "localised_orbitals": [{"eV": 0.22, "spin": "up", "filling": 1.0, "share_on_the_near_atoms": 0.47, "largest_shares": {"Ga26": 0.14, "Ga25": 0.13, "Ga29": 0.12, "H286": 0.12}}, {"eV": 1.71, "spin": "down", "filling": 0.0, "share_on_the_near_atoms": 0.48, "largest_shares": {"Ga26": 0.15, "Ga25": 0.15, "Ga29": 0.14, "H286": 0.11}}], "included_correction_for_periodic_images_eV": 0.84}, {"charge": "+2", "net_spin_moment_mu_B": 0, "atoms": [{"atom": "H286", "bonds_angstrom": {"N11": 1.029}, "iao_charge": 0.27}, {"atom": "H287", "bonds_angstrom": {"O185": 0.96}}, {"atom": "Al208", "bonds_angstrom": {"O264": 1.757, "O269": 1.818, "N14": 1.833, "N11": 1.896}, "bond_angles_degrees": [99.3, 104.2, 105.8, 107.4, 115.6, 122.4], "iao_charge": 1.23, "iao_charge_in_the_clean_stack": 1.27}, {"atom": "Al183", "bonds_angstrom": {"O216": 1.813, "O270": 1.84, "N11": 1.896, "N12": 1.954, "O184": 2.018}, "iao_charge": 1.22, "iao_charge_in_the_clean_stack": 1.26}, {"atom": "Al251", "bonds_angstrom": {"O250": 1.757, "O198": 1.791, "O285": 1.799, "N11": 1.861}, "bond_angles_degrees": [100.8, 105.9, 107.6, 109.3, 111.5, 120.6], "iao_charge": 1.3, "iao_charge_in_the_clean_stack": 1.26}, {"atom": "N11", "bonds_angstrom": {"H286": 1.029, "Al251": 1.861, "Al183": 1.896, "Al208": 1.896}, "bond_angles_degrees": [92.1, 94.9, 96.3, 110.8, 119.0, 128.4], "iao_charge": -0.98, "iao_charge_in_the_clean_stack": -0.86}, {"atom": "Ga25", "bonds_angstrom": {"N7": 1.952, "N40": 1.957, "N10": 1.98}, "bond_angles_degrees": [106.9, 108.7, 113.2], "iao_charge": 0.67, "iao_charge_in_the_clean_stack": 0.83}, {"atom": "Ga26", "bonds_angstrom": {"N41": 1.914, "N12": 1.97, "N8": 1.972}, "bond_angles_degrees": [106.1, 108.9, 109.5], "iao_charge": 0.61, "iao_charge_in_the_clean_stack": 0.83}], "distances_across_the_defect_angstrom": {"Al208–Al183": 3.12, "Al183–Al251": 3.24, "Al208–Al251": 3.38}, "new_bonds_angstrom": {"N11–Al183": 1.9, "N11–Al208": 1.9, "N11–H286": 1.03, "O185–H287": 0.96, "O217–Al262": 2.26}, "broken_bonds_angstrom": {"N11–Ga25": 4.35, "N11–Ga26": 3.23, "N11–Ga29": 3.18, "O185–Al255": 2.47}, "largest_move_of_a_host_atom_angstrom": {"within 5 Å": 2.51, "beyond": 0.16}, "localised_orbitals": [{"eV": 0.21, "spin": "both", "filling": 1.0, "share_on_the_near_atoms": 0.43, "largest_shares": {"Ga26": 0.14, "Ga25": 0.13, "Ga29": 0.13, "H286": 0.08}}], "included_correction_for_periodic_images_eV": 0.4, "near_atoms_angstrom": {"N11": [0.32, -0.18, 0.16], "H286": [0.24, -0.47, 1.14], "Al183": [-1.05, 1.14, 0.22], "Al251": [-0.08, -1.86, -0.54], "Al208": [2.02, 0.61, 0.46], "O184": [-1.1, 1.19, -1.8], "N12": [-1.06, 1.28, 2.17], "O198": [-1.79, -2.17, -0.12], "O250": [-0.18, -1.7, -2.29], "O216": [-0.43, 2.83, -0.01], "O270": [-2.82, 0.71, -0.01], "N14": [2.05, 0.54, 2.29], "Ga26": [-1.45, -0.53, 2.84], "O264": [3.19, -0.56, -0.13], "O285": [1.2, -3.06, -0.13], "Al280": [-3.14, -1.04, 0.3], "O269": [2.37, 2.35, 0.07], "Al236": [-0.57, 2.83, -1.76], "O237": [2.16, 0.19, -2.83], "H287": [0.4, 1.42, -3.61], "O235": [-2.99, -2.35], "N8": [-3.24, -1.0, 2.16], "Ga25": [-0.65, -3.56, 2.71], "O185": [0.6, 1.31, -4.54], "N41": [-1.48, -0.49, 4.76], "N7": [-2.39, -4.08, 1.99], "N10": [0.71, -4.86, 2.1], "N40": [-0.6, -3.56, 4.67]}}, {"charge": "+1", "net_spin_moment_mu_B": 1, "atoms": [{"atom": "H286", "bonds_angstrom": {"O237": 0.975}}, {"atom": "H287", "bonds_angstrom": {"Al208": 1.652, "Al183": 1.854}, "bond_angles_degrees": [141.6], "iao_charge": -0.23}, {"atom": "Al208", "bonds_angstrom": {"H287": 1.652, "O264": 1.684, "N14": 1.846, "O269": 1.857}, "bond_angles_degrees": [103.3, 103.7, 104.2, 107.5, 109.6, 126.4], "iao_charge": 1.11, "iao_charge_in_the_clean_stack": 1.27}, {"atom": "Al183", "bonds_angstrom": {"H287": 1.854, "O216": 1.866, "O270": 1.898, "N12": 1.945, "O184": 1.992}, "iao_charge": 0.98, "iao_charge_in_the_clean_stack": 1.26}, {"atom": "Al251", "bonds_angstrom": {"O198": 1.837, "O285": 1.886, "O250": 1.895, "N11": 1.997}, "bond_angles_degrees": [87.1, 90.4, 93.1, 99.1, 123.4, 169.5], "iao_charge": 1.11, "iao_charge_in_the_clean_stack": 1.26}, {"atom": "Al195", "bonds_angstrom": {"O282": 1.772, "O205": 1.788, "O260": 1.79, "O217": 1.808}, "bond_angles_degrees": [87.9, 90.1, 102.4, 120.4, 121.7, 132.2], "iao_charge": 1.36, "iao_charge_in_the_clean_stack": 1.32}, {"atom": "O237", "bonds_angstrom": {"H286": 0.975, "Al203": 2.01, "Al262": 2.106, "Al240": 2.19}, "bond_angles_degrees": [81.9, 91.1, 103.6, 106.5, 109.9, 149.7], "iao_charge": -0.76, "iao_charge_in_the_clean_stack": -0.87}, {"atom": "O264", "bonds_angstrom": {"Al208": 1.684, "Al226": 1.734}, "bond_angles_degrees": [134.9], "iao_charge_in_the_clean_stack": -0.89}], "distances_across_the_defect_angstrom": {"Al183–Al251": 3.14, "Al208–Al183": 3.31, "Al208–Al251": 3.53}, "new_bonds_angstrom": {"Al183–H287": 1.85, "Al195–O217": 1.81, "Al208–H287": 1.65, "Al224–O265": 1.96, "O237–H286": 0.98}, "broken_bonds_angstrom": {"Al195–O237": 2.91, "Al195–O264": 2.87, "Al196–O234": 2.75, "Al202–O265": 3.01, "Al220–O282": 3.02}, "largest_move_of_a_host_atom_angstrom": {"within 5 Å": 1.0, "beyond": 0.67}, "hirshfeld_spins": {"Al183": 0.23, "Al251": 0.17, "Al280": 0.09, "Al208": 0.06}, "hyperfine_couplings_MHz": [{"atom": "Al183", "isotope": "Al-27", "isotropic": 313.2, "principal_values": [292.0, 293.0, 354.7]}, {"atom": "Al251", "isotope": "Al-27", "isotropic": 161.2, "principal_values": [147.4, 148.4, 188.0]}, {"atom": "Al208", "isotope": "Al-27", "isotropic": 122.8, "principal_values": [114.9, 115.0, 138.5]}, {"atom": "O270", "isotope": "O-17", "isotropic": -59.5, "principal_values": [-71.8, -53.5, -53.3]}], "localised_orbitals": [{"eV": 2.08, "spin": "up", "filling": 1.0, "share_on_the_near_atoms": 0.69, "largest_shares": {"Al183": 0.21, "Al251": 0.15, "H287": 0.12, "Al280": 0.07}}, {"eV": 4.17, "spin": "down", "filling": 0.0, "share_on_the_near_atoms": 0.36, "largest_shares": {"Al251": 0.08, "Al183": 0.08, "H287": 0.07, "N11": 0.03}}, {"eV": 5.2, "spin": "up", "filling": 0.0, "largest_shares": {"Al251": 0.1, "H287": 0.08, "N11": 0.03, "O264": 0.03}}], "included_correction_for_periodic_images_eV": 0.09}, {"charge": "0", "net_spin_moment_mu_B": 0, "atoms": [{"atom": "H286", "bonds_angstrom": {"Al208": 1.593, "Al183": 1.938}, "bond_angles_degrees": [135.8], "iao_charge": -0.23}, {"atom": "H287", "bonds_angstrom": {"Al183": 1.613, "Al251": 1.71}, "bond_angles_degrees": [152.2], "iao_charge": -0.29}, {"atom": "Al208", "bonds_angstrom": {"H286": 1.593, "O264": 1.753, "O269": 1.812, "N14": 1.825}, "bond_angles_degrees": [104.4, 105.3, 106.8, 107.5, 109.8, 122.8], "iao_charge": 1.1, "iao_charge_in_the_clean_stack": 1.27}, {"atom": "Al183", "bonds_angstrom": {"H287": 1.613, "O216": 1.845, "O270": 1.892, "O184": 1.923, "H286": 1.938, "N12": 1.947}, "iao_charge": 1.13, "iao_charge_in_the_clean_stack": 1.26}, {"atom": "Al251", "bonds_angstrom": {"H287": 1.71, "O198": 1.811, "O285": 1.861, "O250": 1.903, "N11": 2.013}, "iao_charge": 1.22, "iao_charge_in_the_clean_stack": 1.26}], "distances_across_the_defect_angstrom": {"Al183–Al251": 3.23, "Al208–Al183": 3.27, "Al208–Al251": 3.6}, "new_bonds_angstrom": {"Al183–H286": 1.94, "Al183–H287": 1.61, "Al208–H286": 1.59, "Al251–H287": 1.71}, "largest_move_of_a_host_atom_angstrom": {"within 5 Å": 0.25, "beyond": 0.1}, "localised_orbitals": [{"eV": 5.37, "spin": "both", "filling": 0.0, "share_on_the_near_atoms": 0.43, "largest_shares": {"Al251": 0.1, "H286": 0.09, "N11": 0.04, "O285": 0.04}}], "included_correction_for_periodic_images_eV": 0.0}], "hydrogen's_vibrations_in_r²SCAN": {"charge": "+2", "stretches_with_only_that_bond's_atoms_moving_per_cm": [{"bond": "N11–H286", "length_angstrom": 1.032, "with_H": {"harmonic": 3177, "anharmonic_fundamental": 2953}, "with_D": {"harmonic": 2322, "anharmonic_fundamental": 2203}}, {"bond": "O185–H287", "length_angstrom": 0.964, "with_H": {"harmonic": 3744, "anharmonic_fundamental": 3555}, "with_D": {"harmonic": 2726, "anharmonic_fundamental": 2625}}], "harmonic_modes_of_its_H_with_all_other_atoms_held_per_cm": [680, 884, 991, 1051, 3088, 3641], "their_zero_point_energy_eV": {"H": 0.641, "D": 0.453}}, "higher_forms_with_the_passivant": {"charge +4": {"r²SCAN": [{"eV_higher": 0.35, "net_spin_moment_mu_B": 0, "new_bonds_angstrom": {"Al195–O217": 1.81, "Al195–O233": 1.95, "Al208–O282": 1.88, "O219–Al251": 1.92, "O237–H286": 0.97, "O246–Al262": 1.94, "O264–H287": 0.97}, "broken_bonds_angstrom": {"Al189–O233": 2.92, "Al189–O246": 2.96, "Al195–O237": 2.76, "Al195–O264": 3.11, "Al196–O234": 2.78, "Al220–O282": 3.18, "O237–Al240": 2.85, "O267–Al275": 2.77, "Al273–O282": 2.52}}, {"eV_higher": 1.61, "net_spin_moment_mu_B": 0, "new_bonds_angstrom": {"O185–Al236": 2.04, "Al195–O217": 1.84, "O219–Al251": 1.9, "O237–H287": 0.96, "O250–H286": 0.99}, "broken_bonds_angstrom": {"O185–Al255": 2.55, "Al195–O237": 2.78, "Al195–O264": 2.54, "Al196–O234": 2.8, "Al220–O282": 3.05, "O237–Al240": 2.81, "O267–Al275": 2.51}}, {"eV_higher": 1.73, "net_spin_moment_mu_B": 0, "new_bonds_angstrom": {"O185–Al236": 1.77, "Al204–O267": 2.27, "Al208–O282": 2.24, "O216–H286": 0.98, "O219–Al251": 1.9, "O250–H287": 0.99}, "broken_bonds_angstrom": {"O185–Al255": 2.54, "Al196–O234": 2.62, "O216–Al236": 2.87, "Al220–O282": 2.71, "O237–Al240": 2.55, "O267–Al275": 2.47}}]}, "charge +3": {"r²SCAN": [{"eV_higher": 0.76, "net_spin_moment_mu_B": 1, "new_bonds_angstrom": {"Al195–O217": 1.77, "Al195–O233": 1.99, "O219–Al251": 1.95, "O237–H286": 0.97, "O246–Al262": 1.99, "O264–H287": 0.98}, "broken_bonds_angstrom": {"Al189–O233": 2.95, "Al189–O246": 3.0, "Al195–O237": 2.86, "Al195–O264": 3.18, "Al196–O234": 2.75, "Al220–O282": 3.09, "O237–Al240": 2.47, "O267–Al275": 2.74}}]}, "charge +2": {"HSE06": [{"eV_higher": 0.15, "net_spin_moment_mu_B": 0, "new_bonds_angstrom": {"Al183–H287": 1.85, "Al208–H287": 1.69, "O219–Al251": 1.94, "O237–H286": 0.97}, "broken_bonds_angstrom": {"Al195–O237": 2.62, "Al196–O234": 2.53, "Al220–O282": 2.72, "O237–Al240": 2.58}}], "r²SCAN": [{"eV_higher": 0.17, "net_spin_moment_mu_B": 0, "new_bonds_angstrom": {"Al183–H287": 1.84, "Al208–H287": 1.7, "O219–Al251": 1.95, "O237–H286": 0.97}, "broken_bonds_angstrom": {"Al195–O237": 2.62, "Al196–O234": 2.55, "Al220–O282": 2.73, "O237–Al240": 2.53}}, {"eV_higher": 0.52, "net_spin_moment_mu_B": 0, "new_bonds_angstrom": {"Al183–H287": 1.81, "Al208–H287": 1.7, "O219–Al251": 1.91, "O250–H286": 0.99}}, {"eV_higher": 0.78, "net_spin_moment_mu_B": 0, "new_bonds_angstrom": {"N11–Al183": 1.93, "N11–Al208": 1.89, "N11–H286": 1.03, "Al203–O239": 1.92, "O250–H287": 1.03}, "broken_bonds_angstrom": {"N11–Ga25": 4.6, "N11–Ga26": 3.49, "N11–Ga29": 3.39, "Al203–O250": 2.93, "O237–Al240": 2.6, "O239–Al252": 2.53}}, {"eV_higher": 0.92, "net_spin_moment_mu_B": 0, "new_bonds_angstrom": {"O184–H286": 0.99, "Al208–H287": 1.74, "O219–Al251": 1.95}, "broken_bonds_angstrom": {"Al183–O184": 2.37}}, {"eV_higher": 1.34, "net_spin_moment_mu_B": 0, "new_bonds_angstrom": {"Al183–Al208": 2.74, "Al195–O217": 1.77, "Al195–O233": 2.02, "O219–Al251": 2.0, "O237–H286": 0.98, "O246–Al262": 2.01, "O264–H287": 0.98}, "broken_bonds_angstrom": {"Al189–O233": 2.93, "Al189–O246": 2.97, "Al195–O237": 2.87, "Al195–O264": 3.2, "Al196–O234": 2.73, "Al220–O282": 3.05, "O267–Al275": 2.7}}, {"eV_higher": 1.66, "net_spin_moment_mu_B": 0, "new_bonds_angstrom": {"N11–Al183": 1.83, "N11–Al208": 1.82, "O184–H286": 1.02, "Al195–O217": 1.84, "O264–H287": 0.97}, "broken_bonds_angstrom": {"N11–Ga25": 4.6, "N11–Ga26": 3.43, "N11–Ga29": 3.37, "Al183–O184": 2.61, "Al195–O264": 2.96, "Al220–O282": 2.66}}, {"eV_higher": 1.76, "net_spin_moment_mu_B": 0, "new_bonds_angstrom": {"N11–Al183": 1.83, "N11–Al208": 1.78, "O185–Al236": 1.8, "Al195–O217": 1.85, "O216–H287": 0.98, "O264–H286": 0.96}, "broken_bonds_angstrom": {"N11–Ga25": 4.46, "N11–Ga26": 3.29, "N11–Ga29": 3.17, "O185–Al255": 2.49, "Al195–O264": 2.88, "Al196–O234": 2.6, "O216–Al236": 2.9, "Al220–O282": 2.69}}]}, "charge +1": {"HSE06": [{"eV_higher": 0.26, "net_spin_moment_mu_B": 1, "new_bonds_angstrom": {"N11–Al183": 1.89, "N11–Al208": 1.9, "N11–H286": 1.04, "Ga25–Ga26": 2.84, "O185–H287": 0.96}, "broken_bonds_angstrom": {"N11–Ga25": 4.29, "N11–Ga26": 3.18, "N11–Ga29": 3.13, "O185–Al255": 2.44}}], "r²SCAN": [{"eV_higher": 0.17, "net_spin_moment_mu_B": 1, "new_bonds_angstrom": {"Al208–H287": 1.64, "O237–H286": 0.98}, "broken_bonds_angstrom": {"Al195–O237": 2.69, "Al196–O234": 2.49, "Al220–O282": 2.8, "O237–Al240": 2.52}}, {"eV_higher": 0.33, "net_spin_moment_mu_B": 1, "new_bonds_angstrom": {"Al183–H287": 1.88, "Al208–H287": 1.64, "O250–H286": 1.0}, "broken_bonds_angstrom": {"O250–Al251": 2.54}}, {"eV_higher": 0.4, "net_spin_moment_mu_B": 1, "new_bonds_angstrom": {"Al183–H287": 1.78, "O250–H286": 0.99, "Al251–H287": 1.67}, "broken_bonds_angstrom": {"O250–Al251": 2.74}}]}, "charge 0": {"r²SCAN": [{"eV_higher": 0.31, "net_spin_moment_mu_B": 0, "new_bonds_angstrom": {"Al183–H286": 1.66, "Al208–H286": 1.7, "Al208–H287": 1.78, "Al226–H287": 1.92, "Al251–H287": 1.68}}, {"eV_higher": 0.7, "net_spin_moment_mu_B": 0, "new_bonds_angstrom": {"Al183–H287": 1.8, "Al208–H287": 1.67, "O219–Al251": 1.95, "Al241–H286": 1.94, "Al255–H286": 1.8}}, {"eV_higher": 1.81, "net_spin_moment_mu_B": 0, "new_bonds_angstrom": {"Al183–Al251": 2.75, "Al208–H287": 1.59, "Al224–O265": 2.02, "O237–H286": 0.98}, "broken_bonds_angstrom": {"Al195–O237": 2.8, "Al202–O265": 3.06, "Al220–O282": 2.86, "O237–Al240": 2.48}}, {"eV_higher": 2.3, "net_spin_moment_mu_B": 0, "new_bonds_angstrom": {"N11–Al183": 1.89, "N11–Al208": 1.9, "N11–H286": 1.07, "Ga25–Ga26": 2.61, "Ga26–Ga29": 2.68, "O185–H287": 0.97, "O217–Al262": 2.25}, "broken_bonds_angstrom": {"N11–Ga25": 4.27, "N11–Ga26": 3.13, "N11–Ga29": 3.09, "O185–Al255": 2.39}}]}}, "charges_tried_and_not_held_with_the_passivant": {"HSE06": {"−1": "an electron lay in the stack's own empty states, wholly or in part"}, "r²SCAN": {"−1": "an electron lay in the stack's own empty states, wholly or in part"}}, "run_times": ["r²SCAN relaxation in our DFT code, 52 runs (284 to 286 atoms): 55 to 1,652 s each on 16 vCPUs (AMD EPYC, Intel Xeon, Intel Xeon 6975P-C).", "search of the defect's forms with the learned potential PET-MAD, 6 runs (284 to 286 atoms): 204 to 624 s each on 16 vCPUs (AMD EPYC, Intel Xeon).", "r²SCAN single point with a search for lower states in our DFT code, 9 runs (284 to 286 atoms): 111 to 322 s each on 16 vCPUs (AMD EPYC).", "r²SCAN rough single points on the proposed forms in our DFT code, 15 runs (284 to 286 atoms): 72 to 240 s each on 16 vCPUs (AMD EPYC, AMD EPYC 9755, Intel Xeon, Intel Xeon 6975P-C).", "relaxations with a learned potential, and not DFT, 23 runs (284 to 286 atoms): 9 to 27 s each on one shared H100.", "HSE06 relaxation in our DFT code, 4 runs (285 to 286 atoms): 322 to 441 s each on 16 vCPUs (AMD EPYC, Intel Xeon).", "HSE06 single point with a search for lower states in our DFT code, 6 runs (284 to 285 atoms): 35 to 64 s each on one H200.", "HSE06 relaxation in our DFT code, 8 runs (284 to 286 atoms): 15 to 50 s each on one H100.", "HSE06 relaxation in our DFT code, 5 runs (284 atoms): 16 to 31 s each on one H200.", "HISS single point with a search for lower states in our DFT code, 6 runs (284 to 285 atoms): 54 to 75 s each on one H200.", "TASK single point with a search for lower states in our DFT code, 6 runs (284 to 285 atoms): 141 to 430 s each on 16 vCPUs (AMD EPYC).", "r²SCAN relaxation in our DFT code, 52 runs (285 to 286 atoms): 11 to 43 s each on one H100.", "r²SCAN single point with a search for lower states in our DFT code, 13 runs (286 atoms): 12 to 21 s each on one H100.", "HSE06 relaxation in our DFT code, 2 runs (286 atoms): 620 to 779 s each on 32 vCPUs (AMD EPYC, Intel Xeon).", "HSE06 single point with a search for lower states in our DFT code, 5 runs (286 atoms): 35 to 48 s each on one H100.", "HISS single point with a search for lower states in our DFT code, 5 runs (286 atoms): 50 to 65 s each on one H100.", "TASK single point with a search for lower states in our DFT code, 5 runs (286 atoms): 13 to 19 s each on one H100.", "r²SCAN displacements of hydrogen in our DFT code (286 atoms): 2,581 s on 16 vCPUs (Intel Xeon Platinum 8259CL).", "HSE06 single point with a search for lower states in our DFT code, 3 runs (286 atoms): 722 to 866 s each on 32 vCPUs (AMD EPYC, Intel Xeon)."]}